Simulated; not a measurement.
{"formula": "Cd3BeS4", "space_group": "I-42m", "property": "point defect", "of": {"defect": "Li on Cd's site", "site": ["Cd", "2a", 0, 0, 0]}, "method": {"name": "HSE06 supercell at one k-point, with the atoms held where r²SCAN left them after a search in PBEsol, and corrected for its size", "program": "VASP 6.6.1, with our DFT code for the band gap and the permittivities, and pydefect 0.10.1 for the correction", "known_error": "Only two deep acceptors' levels were checked, which were 0.06 and 0.13 eV deeper than measured; it binds localised holes less deeply than our study in r²SCAN, by up to 2 eV in the widest gaps."}, "notes": ["This Li has no valence electron left to give once the defect's charge is −1, so at +1 the further holes are on the host's atoms. Only the nearest neighbours are listed, so longer bonds may be left out.", "The remaining notes are on the crystal's structure and ground state.", "The gap in r²SCAN is typically 20 to 30% too narrow, by our tests."], "caution": "Some of these results are doubtful; see the notes after them.", "values": {"host_band_gap_eV": 2.71, "stable_charges": [1, -1], "transition_levels": [{"charges": "+1/-1", "above_valence_band_eV": 0.47, "below_conduction_band_eV": 2.24}]}, "structure": {"cell": {"a": 5.634, "c": 11.119}, "sites": [["Cd", "2a", 0, 0, 0], ["Cd", "4d", 0, 0.5, 0.25], ["Be", "2b", 0, 0, 0.5], ["S", "8i", 0.2186, 0.2186, 0.3887]], "relaxed_in": "r²SCAN", "starting_structure": "a calculated one from the Alexandria database"}, "ground_state": {"method": "r²SCAN", "program": "our DFT code", "energy_above_hull_meV_per_atom": 32, "magnetic_order": "none"}, "notes_on_the_results": {"notes": ["Charges from +1 to −1 were calculated, in a supercell of 48 atoms whose images lie 10.5 Å apart. There, at one mean-value k-point, away from Γ, VASP relaxed ten defect structures with PBEsol, and then, with r²SCAN, the best at each charge that the defect held. A relaxation stops, often at its first step in the second functional, once it is predicted to gain under 4 meV more in the first or 8 meV in the second, and that gain is counted. One that runs out of steps may have up to 50 meV left. The size correction (after Kumagai and Oba) uses a static permittivity of 8.9 to 9.2 by axis. Of two sites it is on the one that is lowest at a charge of −1, by 0.06 eV in PBEsol. Its other charges were started only there, and on another site its levels may differ.", "VASP then ran HSE06 on three of the defect's structures and on the perfect cell, with the atoms held. Those are the states that were stable in r²SCAN or might become so, and the hybrid hasn't tested any other charge. The valence-band top is the perfect cell's highest level, moved by r²SCAN's step from its k-point to the true top, and the gap of 2.7 eV is HSE06's by our DFT code.", "As the Fermi level rises through the gap, the defect's charge goes from +1 to −1. (+1/−1) lies 0.47 eV above the valence-band top and 2.24 eV below the conduction-band bottom. It takes more than one electron at once (negative U), and there the charge 0 lies 0.27 eV higher.", "Counting from the valence-band top, the study from r²SCAN's energies, in the same gap, has (+1/0) unsettled at 0.24 eV; (0/−1) at 0.46 eV. That study's energy at a charge of 0 isn't plain r²SCAN's, whose self-interaction tends to spread a carrier. The trapped hole's energy is taken from its orbital, as calculated in the same structure without that carrier.", "At a charge of −1, it has 4 S at 2.50 Å, where Cd had 4 S at 2.56 Å. At a charge of +1, it has 4 S at 2.44 to 2.68 Å, where Cd had 4 S at 2.56 Å, and 2 S atoms have moved 0.7 to 0.8 Å off their sites, and two S have formed a bond of 2.11 Å.", "With self-interaction taken out, the study in r²SCAN traps a hole 0.46 eV from the valence-band top, at a charge of 0. Methods can differ by half an eV or more on such a carrier, even on one structure.", "HSE06 often makes so wide a gap too narrow, by a few tenths of an eV or, in the widest, by over 2 eV, so levels may lie further from one edge or both than is given, and one just inside the true gap may be missed."]}, "run_times": {"this_property": ["Our DFT code, r²SCAN single point (8 atoms, 75 k-points): 5 s on 4 vCPUs (AMD EPYC 9R45).", "Our DFT code, HSE06 single point with band energies (8 atoms, 75 k-points, bands at 2 k-points): 43 s on 16 vCPUs (Intel Xeon).", "Our DFT code, r²SCAN single point with band energies (8 atoms, 5×5×5 k-mesh, bands at 4 k-points): 8 s on 4 vCPUs (Intel Xeon Platinum 8175M).", "Our DFT code, r²SCAN DFPT Γ-point phonons, permittivity and Born charges with their ground state (8 atoms, 5×5×5 k-mesh, further k-points of its own for the field's response): 28 s on 16 vCPUs (AMD EPYC).", "pydefect, finite-size charge corrections, 17 runs: 2 to 4 s each on 4 vCPUs, summing to 41 s.", "Its runs, timed or not, include those on the perfect crystal, and the semilocal search for the defect's structures."]}}